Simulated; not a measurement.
{"formula": "Mg7Zr", "space_group": "I4/mmm", "property": "surface energy and work function", "of": {"face": "(1 0 1)", "terminations": ["Mg, with Mg at 0.54 Å, Mg at 1.12 Å, Mg at 1.65 Å and Zr at 2.19 Å beneath it as cut", "Mg, with Mg at 0.58 Å, Mg at 1.11 Å and Zr at 1.65 Å beneath it as cut"]}, "method": {"name": "r²SCAN on a slab", "program": "dft", "known_error": "In our r²SCAN tests on four faces of Fe and Ni, work functions were 0.25 to 1.0 eV too low, and Fe's mean surface energy matched measurement; other magnets' are untested."}, "notes": ["The slab was started in the crystal's magnetic order, and no other was tried at the face.", "The surface stress is rough: in our test on one face of a metal, it went from 0.8 to 1.9 N/m with the mesh and the thickness.", "The moments are sizes, for each element's outermost atoms, however deep those lie. Each is within a sphere whose radius is about 0.4 of its atom's shortest bond, so a change in that bond at the face changes the value by that alone.", "The cut breaks 34.4 Mg–Mg (3.08 to 3.23 Å) and 9.8 Mg–Zr (3.13 to 3.20 Å) bonds per nm², for the two new faces together.", "The slab's two sides differ, so its energy and stress are their means, and any pair of numbers is in the order of the terminations.", "The slab is bare and stoichiometric. A learned potential (PET-OMat) chose its cut and starting positions, from which r²SCAN relaxed it, with its middle held. A reconstruction may have been missed, and no other thickness was tried."], "caution": "The crystal's structure or ground state is in some doubt; see the notes after the results.", "values": {"mean_surface_energy_J_per_m2": 1.07, "work_function_eV": [3.54, 3.67], "mean_tensile_surface_stress_averaged_over_directions_N_per_m": 0.4, "outer_atoms_move_out_from_slab_middle_A": [{"Mg": -0.18}, {"Mg": -0.15}], "moment_within_spheres_of_topmost_atoms_μB": [{"Zr": 0.64}, {"Zr": 0.83}], "their_moment_within_spheres_in_the_crystal_μB": [{"Zr": 0.42}, {"Zr": 0.42}]}, "structure": {"cell": {"a": 4.528, "c": 17.384}, "sites": [["Mg", "2a", 0, 0, 0], ["Mg", "4e", 0, 0, 0.2562], ["Mg", "8g", 0, 0.5, 0.1239], ["Zr", "2b", 0, 0, 0.5]], "relaxed_in": "r²SCAN", "starting_structure": "a calculated one from the Alexandria database", "slab": {"atoms": 32, "thickness_A": 17.5, "surface_cell": {"a": 4.52, "b": 9.26, "gamma": 75.9}}}, "ground_state": {"method": "r²SCAN", "program": "dft", "energy_above_hull_meV_per_atom": 17, "magnetic_order": "antiferromagnetic"}, "notes_on_the_results": {"notes": ["Another cut of this face gives 1.07 J/m².", "The remaining notes are on the crystal's structure and ground state.", "Learned potentials relaxed some other structures of this formula and put them higher, and DFT didn't calculate them, so one may still be lower.", "Only some starts reach its moments, and DFT often gives such a metal moments that the real one lacks, so this one's may not be real."]}, "run_times": {"this_property": ["The learned potential PET-OMat, first guess at the structure, which DFT may not use (16 atoms): 30 s on 4 vCPUs (AMD EPYC).", "The learned potential PET-OMat, screening and relaxations of candidate slabs, 4 runs: from 51 s (at most 96 atoms, 1 face) to 2.7 min (at most 96 atoms, 12 faces) on 16 vCPUs, summing to 6.6 min.", "r²SCAN relaxation in a fixed cell, 5 runs (spin-polarised, cell with vacuum): from 1.8 min (32 atoms, 32 k-points, 3 steps) to 4.6 min (32 atoms, 32 k-points, 4 steps) on 16 vCPUs, summing to 17 min.", "r²SCAN single point, 10 runs (spin-polarised): from 57 s (16 atoms, 576 k-points) to 8.4 min (64 atoms, 36 k-points, cell with vacuum) on 16 vCPUs, summing to 32 min.", "Together these used 15 vCPU-hours.", "These runs were for 5 cuts of its faces together."]}}